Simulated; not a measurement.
{"formula": "Nd3Si2S8I", "space_group": "C2/c", "property": "lattice thermal conductivity", "of": {"temperature_K": 600}, "method": {"name": "the phonons' Boltzmann equation with three-phonon, four-phonon and isotope scattering, and wave-like tunnelling between branches, on forces from r²SCAN", "program": "Our DFT code, phono3py 4.13 and FourPhonon 1.3, with our own scripts for the force constants", "known_error": "In our test of r²SCAN near 300 K on 7 crystals with such strongly damped phonons, it was typically a factor of 1.4 from the measured value, and mostly too low."}, "notes": ["The conductivity is a mean over directions, for the perfect lattice as it is at 0 K, whether or not that survives to this temperature.", "The force constants were fitted to the forces in 70 randomly displaced supercells, with Born charges found by perturbation theory in our DFT code with r²SCAN.", "The strongest bonds set the cubic forces' share, which says little of a loosely held atom.", "The carriers' medians are weighted by the heat that each mode carries, and that of the free path needn't be the product of the other two. These medians follow whichever modes still carry the heat, so more scattering can raise them.", "Branches are counted from the lowest at each wavevector.", "The phonons' mesh has 210 wavevectors, and a listed mode's share of the heat is that of all its equivalent wavevectors together. The modes nearest Γ also stand for the longer waves that the mesh misses, so their shares, and those of the lowest frequencies, depend on the mesh. The four-phonon rates are sampled at random, so the lifetime and share of a mode that is scattered mostly that way can be far off.", "Tunnelling between branches is in the conductivity, and is left out of the shares of the heat and of the medians.", "The 4f levels of Nd, which scatter phonons and hold heat in a real crystal, are left out.", "An element's sites are numbered in the order in which the structure lists them.", "Wavevectors q are in the reciprocal axes of the conventional cell.", "Our tests of these vibrations against measurement had no crystal with a partly filled 4f shell in the core.", "The values leave out spin–orbit coupling.", "The remaining notes are on the crystal's structure and ground state.", "Nd is calculated as trivalent, with its 4f electrons held in the core, so their moment and levels are left out. Its PAW file is pslibrary's, regenerated with an added f projector that was set by agreement with VASP.", "The gap in r²SCAN is usually too narrow, but the 4f levels that are left out, above all Pr's and Tb's, can really lie inside a wide gap, and make the real one narrower still.", "The ground state's values with spin–orbit coupling are our DFT code's without it, plus the changes that VASP finds in r²SCAN, since our DFT code can't add it with our PAW files that hold 4f electrons in the core."], "caution": "Some of these results are doubtful; see the notes after them.", "values": {"conductivity_W_per_m_K": 0.59, "conductivity_by_axis_W_per_m_K": {"a": 0.56, "b": 0.58, "c": 0.66}, "principal_conductivities_W_per_m_K": [0.54, 0.58, 0.66], "isotopically_pure_conductivity_W_per_m_K": 0.6, "conductivity_in_100_nm_grains_W_per_m_K": 0.55, "conductivity_by_axis_within_one_100_nm_grain_W_per_m_K": {"a": 0.51, "b": 0.54, "c": 0.61}, "frequency_below_which_heat_is_carried_in_100_nm_grains_cm-1": {"50%": 38, "90%": 172}, "percent_of_heat_by_the_lowest_three_branches_in_100_nm_grains": 55, "lattice_thermal_diffusivity_mm2_per_s": 0.36, "isochoric_heat_capacity_MJ_per_m3_K": 1.66, "heat_carriers": {"median_free_path_nm": 8.6, "median_speed_km_per_s": 2.2, "median_lifetime_ps": 3.9, "percent_of_heat_capacity_that_carries_half_the_heat": 0.46}, "frequency_below_which_heat_is_carried_cm-1": {"50%": 33, "90%": 154}, "percent_of_heat_by_frequency_cm-1": {"0 to 25": 26, "25 to 50": 43, "50 to 75": 10, "75 to 100": 6, "100 to 125": 3, "125 to 150": 2, "150 to 175": 2, "175 to 200": 1, "200 to 225": 2, "225 to 250": 1, "over 250": 5}, "percent_of_heat_by_branch": {"1": 17, "2": 25, "3": 18, "4": 5, "5": 5, "6": 5, "7 to 84": 26}, "modes_that_carry_the_most_heat": [{"branch": 3, "at": "q = (1/3, 0, 0)", "equivalent_wavevectors": 2, "frequency_cm-1": 31, "speed_km_per_s": 4.2, "lifetime_ps": 8.8, "percent_of_heat": 5.4}, {"branch": 2, "at": "q = (0, 0, 1/5)", "equivalent_wavevectors": 2, "frequency_cm-1": 17, "speed_km_per_s": 2.7, "lifetime_ps": 23, "percent_of_heat": 4.9}, {"branch": 3, "at": "q = (0, 1/7, 0)", "equivalent_wavevectors": 2, "frequency_cm-1": 26, "speed_km_per_s": 4.2, "lifetime_ps": 7.2, "percent_of_heat": 3.6}, {"branch": 2, "at": "q = (0, 1/7, 0)", "equivalent_wavevectors": 2, "frequency_cm-1": 17, "speed_km_per_s": 2.7, "lifetime_ps": 14, "percent_of_heat": 2.9}, {"branch": 1, "at": "q = (0, 1/7, 0)", "equivalent_wavevectors": 2, "frequency_cm-1": 15, "speed_km_per_s": 2.4, "lifetime_ps": 16, "percent_of_heat": 2.7}, {"branch": 2, "at": "q = (0, 1/7, 1/5)", "equivalent_wavevectors": 4, "frequency_cm-1": 20, "speed_km_per_s": 2.5, "lifetime_ps": 7.5, "percent_of_heat": 2.4}, {"branch": 4, "at": "q = (1/3, 1/7, 0)", "equivalent_wavevectors": 4, "frequency_cm-1": 40, "speed_km_per_s": 3.3, "lifetime_ps": 4.0, "percent_of_heat": 2.3}, {"branch": 2, "at": "q = (1/3, 1/7, 0)", "equivalent_wavevectors": 4, "frequency_cm-1": 21, "speed_km_per_s": 2.4, "lifetime_ps": 7.1, "percent_of_heat": 2.2}], "heat_capacity_weighted_anharmonic_linewidth_percent_of_frequency": 5.7, "cubic_forces_at_classical_thermal_displacements_percent_of_harmonic": 22, "four_phonon_percent_of_heat_carrying_phonons_scattering": 19, "tunnelling_percent_of_conductivity": 42}, "structure": {"cell": {"a": 15.977, "b": 7.849, "c": 10.867, "beta": 97.9}, "sites": [["Nd", "4e", 0, 0.098, 0.25], ["Nd", "8f", 0.1986, 0.6227, 0.1818], ["Si", "8f", 0.1598, 0.0368, 0.0293], ["S", "8f", 0.0685, 0.1542, 0.5432], ["S", "8f", 0.1452, 0.2448, 0.1471], ["S", "8f", 0.1494, 0.099, 0.8387], ["S", "8f", 0.2184, 0.431, 0.4148], ["I", "4e", 0, 0.5134, 0.25]], "relaxed_in": "r²SCAN", "starting_structure": "a measured one from the Crystallography Open Database"}, "ground_state": {"method": "r²SCAN", "program": "our DFT code", "energy_above_hull_meV_per_atom": 0, "magnetic_order_without_4f_moments": "none"}, "notes_on_the_results": {"notes": ["The direction of the lowest principal value lies 15° from the normal to b and c.", "The conductivity would be 16% higher without four-phonon scattering, and unchanged in the relaxation-time approximation.", "Our own correction for the longest sound waves, which phono3py's mesh samples poorly, gives 10% of the conductivity.", "The grains' walls are taken to scatter every phonon. The conductivity in grains includes 0.25 W/(m K) of tunnelling, which was calculated again with the walls' scattering added to the modes' widths. The values by axis within one grain include tunnelling.", "Tunnelling isn't calculated again for the mean values without four-phonon scattering and with one isotope of each element, but is held at 0.25 W/(m K).", "By the fitted force constants, the lowest optical mode at Γ is 41 cm⁻¹, moving the atoms mostly along c, with 97% of its kinetic energy on I; and the lowest mode of the waves that double the cell, at the zone-boundary point q = (1, 0, 0), is 30 cm⁻¹, moving the atoms mostly along c, with 53% of its kinetic energy on Nd (47% on Nd2) and 37% on S (11% on S1). Under 40 cm⁻¹ the fit can be off by tens of cm⁻¹, and can hide a weak instability. A mode can be low because its atoms are heavy, so these shares needn't show which atom is held most loosely.", "At 600 K its phonons are strongly damped. Heat then also shifts their frequencies, which is left out, and can change the value by a third or more.", "A separate calculation of its harmonic spectrum, by frozen waves, found no imaginary mode at its own wavevectors."]}, "run_times": {"this_property": ["Drawing of randomly displaced supercells: 2 s on 4 vCPUs (Intel Xeon).", "Our DFT code, r²SCAN single point, 72 runs: from 5 s (84 atoms, 2 k-points) to 55 s (140 atoms, 4 k-points) on 16 vCPUs, summing to 21 min.", "Our DFT code, r²SCAN single point, 2 runs (84 atoms, 1 k-point): 14 to 15 s each on 4 vCPUs (AMD EPYC).", "Our DFT code, r²SCAN DFPT permittivity and Born charges with their ground state (28 atoms, 30 k-points, 240-point k-mesh for the field's response in a reduced basis): 19 min on 16 vCPUs (Intel Xeon).", "phono3py and FourPhonon, phonon Boltzmann transport with three-phonon scattering and randomly sampled four-phonon processes, after a fit of force constants to given forces (28 atoms, 210 three-phonon q-points): 7.3 min on 16 vCPUs (AMD EPYC).", "Together these used 12 vCPU-hours."]}}